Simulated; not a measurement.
{"step": "Al(CH3CH(CH2)CH3)2* + RuCl2(CO)3* → Al(CH3CH(CH2)CH3)2Cl* + RuCl(CO)3*", "abbreviations": {"CH3CH(CH2)CH3": "isobutyl, C4H9"}, "face": "RuAl(110)", "about": "Part of a network of reactions for the thermal atomic layer deposition of RuAl on itself. The slab was cut from the crystal at rev-vdW-DF2's lattice (a = 2.993 Å), and is 6.3 Å thick, with its lowest 50% of atoms held and Al and Ru outermost. In rev-vdW-DF2 its surface energy is 42% above that of the lowest face that was tried, (100), at chemical potentials midway between those of the film's equilibria with its two neighbouring solids. In rev-vdW-DF2's tests of this slab with Cl, CO and an adatom, a finer k-mesh than the energies' moved an energy of adsorption by up to 0.007 eV (0.4%), a wider cell (where the site was the same) by 0.01 eV (0.6%), and more held layers by 0.05 eV (2.7%), where the percentages are of those energies' mean size. The clean slab has no moment in rev-vdW-DF2, but r²SCAN+rVV10 has a magnetic state that is 1 meV an atom lower, which isn't used.", "method": "Plane-wave PAW DFT in our DFT code. rev-vdW-DF2 made the structures and vibrations, from starts that learned potentials proposed, and r²SCAN+rVV10, optB88-vdW and RPBE are single points on those structures. optB88-vdW is close kin to rev-vdW-DF2, so their agreement shows little, and RPBE has no dispersion, so it binds large fragments too weakly. A star marks what is adsorbed. Each fragment is alone in its cell on a clean face, where a film that grows is crowded and rough. Energies are electronic, with no zero-point energy unless they say so. The slab is Al56Ru56, with its lowest 56 atoms held, in a cell of 1.77 nm² by 25 Å, with a dipole correction. Its k-mesh is 2×2 shifted for structures and 3×3 shifted for energies, which are extrapolated from a Gaussian smearing of 0.2 eV. Each energy had a search for lower electronic states. rev-vdW-DF2's also tested for a magnet, and the other methods have spin only where it found one. Wavenumbers are with the slab held still, so by the reduced mass the stretch of a bond to one of its atoms is too low, by up to about half where that atom is much the lighter. Reactants and products are each at their lowest found, and apart, from runs that aren't among those timed here. For a metal complex that any cycle doses, a whole silane, H2, O2, O3 and N2O, that is only among the forms in which it lands from the gas. Atoms count as bonded within 1.22 times the sum of their covalent radii plus 0.1 Å, and hollows of different stacking aren't told apart.", "search": "The learned potential PET-MAD began 36 scans and 80 guesses with the bonds half made, and refined the lowest, which it also tried at 24 other places. Another learned potential climbed from 32 copies of the lowest tops. DFT tried 2 of the lowest paths, and a lower one may exist. Moves between sites and conformers are taken to be faster than the step. One calculator jumped between all these structures, which is the likely cause of any warning on its trajectory's energy.", "known_errors": ["Against 15 barriers of small molecules on Ru, Rh, Ir and NiAl, derived from measurements (three are those of functionals that match molecular beams, one of them RPBE), the mean absolute error was 0.41 eV (46% of the mean size) in rev-vdW-DF2, 0.50 (55%) in r²SCAN+rVV10, 0.35 (39%) in optB88-vdW and 0.16 (18%) in RPBE. On average rev-vdW-DF2 put the 7 from the gas 0.56 eV (77%) too low, the 5 splittings on the surface 0.29 eV (31%) too low and the 3 recombinations 0.28 eV (22%) too high. In rev-vdW-DF2, 29 differences between them of over 0.2 eV (0.87 on average) were 58% off, and 86% had the right sign. So rev-vdW-DF2 missed our pass mark (0.2 eV and 25%, with differences under 50% off and 85% right in sign). RPBE met it. Trends between faces are barely tested. No measured case had a halogen, a precursor or a large ligand, or was on Mo or a silicide.", "In all 26 whole reactions that were checked against tabulated enthalpies (of metal halides, carbonyls and RuO₄), all four methods put the way from the gaseous precursor to the film too far uphill, by a mean 1.6 to 1.9 eV a molecule (47% to 57% of the mean size). Their spread doesn't show this error, and how it's shared among the steps is unknown.", "A random 162 steps were searched again on PET-MAD alone, about three times as hard and from another seed. In rev-vdW-DF2 its top was over 0.1 eV lower (about 14% of a typical barrier) in 24, and that much higher in 11. Only 10 of the lower ones were converged saddles that lead to the products, and those were at most 0.5 eV lower.", "As a test of the program alone, VASP made r²SCAN+rVV10 single points on the same structures for 1099 steps of smaller fragments without spin. Its barriers differed from our DFT code's by a mean 0.004 eV (0.6% of their mean size), and by at most 0.03."], "outcome": "The top is a saddle that was converged on DFT's forces, with a negative curvature along its mode. DFT relaxations from its two sides gave the structures before and after it. Those could stop at 0.05 eV/Å, so either may be a shelf and no true minimum.", "top_above_the_reactants_eV": {"rev-vdW-DF2": 0.15, "r²SCAN+rVV10": 0.22, "optB88-vdW": 0.04, "RPBE": 0.4, "range": "0.36 eV, 178% of their mean size (0.18 eV without RPBE)"}, "reaction_energy_eV": {"rev-vdW-DF2": -0.91, "r²SCAN+rVV10": -1.0, "optB88-vdW": -0.89, "RPBE": -0.55, "range": "0.45 eV, 54% of their mean size (0.11 eV without RPBE)", "signs": "agree"}, "rates": {"about": "By transition-state theory, at kT/h over the highest in free energy of the top and the two sides, with no tunnelling, diffusion or count of equivalent paths. Where two fragments meet, a constant is per site, and is to be multiplied by both coverages. The adsorbate's atoms vibrate harmonically on a rigid slab, with imaginary modes and those under 50 cm⁻¹ raised to that, which understates the entropy of what is loosely bound.", "°C": [200, 300, 400], "forward": {"rev-vdW-DF2_zero_point_change_to_the_top_eV": -0.03, "rev-vdW-DF2_prefactor_over_the_top_at_300_°C_per_s": "1.9e+12", "log10_rate_constant_per_s": {"rev-vdW-DF2": [11.0, 11.2, 11.4], "r²SCAN+rVV10": [10.2, 10.6, 10.8], "optB88-vdW": [12.2, 12.2, 12.2], "RPBE": [8.3, 9.0, 9.5], "range": [3.9, 3.2, 2.7], "range_without_RPBE": [2.0, 1.6, 1.4]}}, "backward": {"rev-vdW-DF2_zero_point_change_to_the_top_eV": -0.01, "rev-vdW-DF2_prefactor_over_the_top_at_300_°C_per_s": "5.5e+13", "log10_rate_constant_per_s": {"rev-vdW-DF2": [2.5, 4.5, 5.9], "r²SCAN+rVV10": [0.8, 3.1, 4.7], "optB88-vdW": [3.9, 5.7, 6.9], "RPBE": [3.6, 5.4, 6.7], "range": [3.1, 2.6, 2.2], "range_without_RPBE": [3.1, 2.6, 2.2]}}}, "in_rev-vdW-DF2": {"apart": {"Al(CH3CH(CH2)CH3)2*": "Al to 2 Al and 2 Ru; C to 1 Ru", "RuCl2(CO)3*": "Ru to 2 Al and 2 Ru; C to 1 Al and 2 Ru (×2); O to 1 Ru (×2); Cl to 2 Ru (×2)", "Al(CH3CH(CH2)CH3)2Cl*": "Al to 1 Al and 2 Ru; C to 1 Ru; H to 1 Ru; Cl to 1 Ru", "RuCl(CO)3*": "Ru to 2 Al and 2 Ru; C to 1 Al and 2 Ru (×3); O to 1 Ru (×2); Cl to 2 Ru"}, "along_the_path": {"before": {"eV_against_the_top_on_the_structures_mesh": 0.0, "parting_Ru28–Cl35_Å": 2.62, "forming_Al1–Cl35_Å": 3.19, "bonded": "Al to 1 Al and 2 Ru; Ru to 2 Al and 2 Ru; C to 1 Al and 2 Ru (×2); O to 1 Ru (×2); Cl to 2 Ru (×2)"}, "top": {"eV_against_the_top_on_the_structures_mesh": 0.0, "parting_Ru28–Cl35_Å": 2.63, "forming_Al1–Cl35_Å": 3.06, "bonded": "Al to 1 Al and 2 Ru; Ru to 2 Al and 2 Ru; C to 1 Al and 2 Ru (×2); O to 1 Ru (×2); Cl to 2 Ru (×2)"}, "after": {"eV_against_the_top_on_the_structures_mesh": -0.28, "parting_Ru28–Cl35_Å": 3.37, "forming_Al1–Cl35_Å": 2.28, "bonded": "Al to 1 Al and 2 Ru; Ru to 2 Al and 2 Ru; C to 1 Al and 2 Ru (×2); O to 1 Ru (×2); Cl to 1 Ru; Cl to 2 Ru"}}, "at_the_top": {"bonds_to_the_slab_Å": {"Al1–Ru(s)": [2.55, 2.72], "Al1–Al(s)": [2.78], "Ru28–Al(s)": [2.66, 2.69], "Ru28–Ru(s)": [2.76, 2.85], "C31–Ru(s)": [2.1, 2.18], "C31–Al(s)": [2.33], "O32–Ru(s)": [2.27], "C33–Ru(s)": [2.09, 2.17], "C33–Al(s)": [2.33], "O34–Ru(s)": [2.28], "Cl35–Ru(s)": [2.47, 2.72], "Cl36–Ru(s)": [2.5, 2.5]}, "own_bonds_Å": {"Al1–C2": 2.02, "C2–C5": 1.54, "C5–C7": 1.53, "C5–C11": 1.53, "Al1–C15": 2.02, "C15–C18": 1.53, "C18–H19": 1.16, "C18–C20": 1.53, "C18–C24": 1.53, "Ru28–C29": 1.91, "C29–O30": 1.15, "Ru28–C31": 2.06, "C31–O32": 1.24, "Ru28–C33": 2.06, "C33–O34": 1.24, "Ru28–Cl35": 2.63, "Ru28–Cl36": 2.59}, "bader_charge_e": -1.68, "bader_charges_e": {"Al1": 1.97, "C2": -0.65, "C5": 0.08, "C7": 0.03, "C11": 0.01, "C15": -0.65, "C18": 0.07, "C20": 0.01, "C24": 0.03, "Ru28": 0.34, "C29": 0.96, "O30": -1.09, "C31": 0.3, "O32": -1.06, "C33": 0.31, "O34": -1.06, "Cl35": -0.51, "Cl36": -0.48}, "work_function_eV": {"clean": 4.91, "with_it": 4.83}, "d_band_centre_of_the_bonded_atoms_when_clean_eV": -0.83, "largest_move_of_a_slab_atom_Å": 0.27, "wavenumbers_cm-1": "30 53 58 60 61 72 81 87 89 104 106 115 120 122 126 138 141 150 161 166 176 188 188 196 215 243 251 254 259 273 274 293 322 330 349 354 361 367 382 389 406 417 419 427 446 481 527 550 576 613 659 795 797 873 877 926 927 938 940 958 985 1024 1033 1099 1111 1134 1141 1160 1165 1208 1233 1286 1291 1300 1344 1355 1360 1365 1373 1383 1411 1424 1430 1440 1441 1444 1446 1450 1470 1992 2313 2606 2820 2873 2879 2910 2918 2920 2920 2928 2950 2965 2988 2988 2992 3010 3014 3025", "structure_Å": "Al1 0.00 0.00 2.12; C2 0.14 -1.76 3.10; H3 -0.34 -1.60 4.08; H4 -0.51 -2.50 2.59; C5 1.57 -2.32 3.26; H6 2.22 -1.92 2.46; C7 2.19 -1.85 4.58; H8 2.17 -0.75 4.66; H9 3.23 -2.18 4.67; H10 1.62 -2.25 5.44; C11 1.63 -3.84 3.14; H12 0.95 -4.34 3.85; H13 2.66 -4.22 3.29; H14 1.28 -4.17 2.12; C15 -0.73 1.60 3.11; H16 -0.45 1.44 4.17; H17 -0.20 2.52 2.79; C18 -2.25 1.84 3.07; H19 -2.56 1.93 1.96; C20 -3.03 0.66 3.63; H21 -2.81 -0.28 3.09; H22 -4.11 0.83 3.59; H23 -2.74 0.50 4.69; C24 -2.66 3.16 3.72; H25 -2.40 3.14 4.79; H26 -3.74 3.33 3.63; H27 -2.13 4.01 3.26; Ru28 5.41 0.51 2.02; C29 5.78 -0.03 3.81; O30 6.00 -0.37 4.89; C31 7.40 0.21 1.56; O32 8.41 0.34 2.28; C33 5.07 -1.48 1.55; O34 4.64 -2.40 2.26; Cl35 2.86 1.09 2.29; Cl36 5.58 3.09 2.13; Al(s) -0.76 1.49 -0.10; Ru(s) 1.72 0.69 0.13; Ru(s) -0.81 -1.11 -0.02; Al(s) 6.58 1.54 -0.17; Al(s) 4.08 -0.24 -0.16; Ru(s) 6.62 -1.16 0.18; Ru(s) 4.14 2.33 0.23; Ru(s) 8.95 0.59 0.09; Ru(s) 4.18 -2.79 0.07; Ru(s) 6.54 4.09 0.05"}}, "notes": ["Whatever has over nine atoms other than H is in a wider cell than the rest. Each energy is taken against its own cell's clean slab."], "doubts": ["Some of these results are doubtful; see the notes after them."], "notes_on_the_results": {"doubts": ["On a rigid slab the saddle has no imaginary mode, so its lowest one is left out of the rates."]}, "run_times": ["a search for a fragment's poses with the learned potential PET-MAD (139 atoms): 1,523 s on 16 vCPUs (Intel Xeon).", "a search for a step's saddles with the learned potential PET-MAD (148 atoms): 6,414 s on 16 vCPUs (Intel Xeon).", "rev-vdW-DF2 search for a saddle and its ends in our DFT code, with the learned potential PET-MAD choosing the steps, 2 runs (148 atoms): 779 s each on 16 vCPUs (AMD EPYC, Intel Xeon).", "rev-vdW-DF2 relaxation of a slab in our DFT code (112 atoms): 59 s on 16 vCPUs (Intel Xeon).", "rev-vdW-DF2 single point on a slab in our DFT code, with a search for lower electronic states, 3 runs (112 to 148 atoms): 43 to 1,091 s each on 16 vCPUs (AMD EPYC, Intel Xeon).", "r²SCAN+rVV10 single point on a slab in our DFT code, with a search for lower electronic states, 2 runs (112 to 148 atoms): 177 to 669 s each on 16 vCPUs (AMD EPYC, Intel Xeon).", "optB88-vdW single point on a slab in our DFT code, with a search for lower electronic states, 2 runs (112 to 148 atoms): 121 to 302 s each on 16 vCPUs (Intel Xeon).", "RPBE single point on a slab in our DFT code, with a search for lower electronic states, 2 runs (112 to 148 atoms): 69 to 347 s each on 16 vCPUs (AMD EPYC, Intel Xeon).", "searches for saddles and their ends with a learned potential, and not DFT (148 atoms): 15 s on one shared H100.", "rev-vdW-DF2 force constants of an adsorbate by finite differences in our DFT code, 6 runs (148 atoms): 775 to 1,442 s each on 16 vCPUs (AMD EPYC, Intel Xeon)."]}